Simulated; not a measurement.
{"material": "amorphous Zn₇₂In₂₃W₅ oxide", "family": "amorphous oxide semiconductors", "design": {"base": "Zn", "second": "W", "second_percent": 5, "third": "In", "third_percent": 23, "fourth": null, "fourth_percent": 0}, "nominal_atomic_percent": {"In": 10.38, "O": 54.85, "W": 2.26, "Zn": 32.51}, "method": "One cell of this glass, which learned potentials quenched from the melt and DFT then relaxed. One cell's values scatter about the glass's. Springs kept the hot anions from pairing. So fast a quench leaves more disorder than a real glass has, and the composition may really crystallise or unmix. VASP then calculated the cells in r²SCAN+rVV10 at one k-point, without spin. A cell counts as relaxed if no force is over 0.15 eV/Å. A learned potential proposes how the ions follow a strain or a field, and directions in which it slides are pinned. That can leave one cell's modulus a fifth too high. The moduli are Voigt's averages, an upper bound. Neighbours are counted within 1.32 times the cation's usual distance to its three nearest anions, and their means are over the cations. The mean bond length averages each kind of bond's median. The formation energy is from the elements' crystals and molecules, whose runs had their own cutoff and k-meshes, with no correction. The electrons' responses are plain r²SCAN's. The spectrum is of independent electrons on a finer mesh, with the empty bands raised by HSE06's shift. Tauc's line is fitted where α is 30,000 to 200,000 per cm, and no gap is given where it ends well below the cells' lowest transitions. The index is at 633 nm, from ε∞ in a finite field, with that spectrum's dispersion.", "check_against_measurements": {"summary": "Against measurements on dense films and bulk glasses of oxides and oxynitrides, this method's mean error, and its root-mean-square error in a change, were: density 1% low and 5% (45 cases); Young's modulus 18% low and 21% (29 cases); index 1% high and 3% (34 cases); dielectric constant κ 3% low and 37% (76 cases); Tauc gap 13% low and 23% (31 cases, and 1 with no value). Over amorphous materials of all sorts, they were 1% high and 2% for 50 bond lengths, and 1% high and 13% for 53 coordination numbers. No formation energy or thermal conductivity was compared.", "properties": {"density": {"bar": "met", "least_change_taken_as_resolved": "12%"}, "Young's modulus": {"bar": "missed, with an error in a change of 21% (23% among films), against a bar of 11% and 64% for predicting no change", "least_change_taken_as_resolved": "26%"}, "refractive index": {"bar": "missed, with an error in a change of 4.1% among films, against a bar of 3.5% and 19% for predicting no change", "least_change_taken_as_resolved": "7%"}, "dielectric constant κ": {"bar": "missed, with an error in a change of 37% (45% among films), against a bar of 15% and 90% for predicting no change", "least_change_taken_as_resolved": "57%"}, "mean bond length": {"bar": "missed, with an error in a change of 2.7% among films, against a bar of 2% and 22% for predicting no change", "least_change_taken_as_resolved": "4%"}, "mean coordination number": {"bar": "missed, with an error in a change of 13% (15% among films), against a bar of 10% and 69% for predicting no change", "least_change_taken_as_resolved": "17%"}}}, "atoms_in_the_cell": {"In": 10, "O": 52, "W": 2, "Zn": 31}, "density_g_per_cm3": 6.143, "youngs_modulus_gpa": 92.69, "mean_coordination": 4.558, "mean_bond_length_angstrom": 2.033, "formation_energy_ev_per_atom": -1.656, "bulk_modulus_gpa": 93.404, "shear_modulus_gpa": 34.725, "failures": [], "structure_from_the_learned_potential": {"cubic_cell_side_angstrom": 10.62, "positions_angstrom": {"In": [[6.631, 1.182, 0.87], [8.251, 2.788, 3.762], [5.078, 6.32, 9.2], [4.717, 9.072, 0.986], [7.693, 8.963, 10.532], [1.586, 9.922, 1.517], [7.034, 6.07, 1.214], [8.312, 6.156, 5.073], [8.596, 10.085, 5.917], [3.505, 4.053, 0.786]], "O": [[3.136, 8.708, 2.531], [2.162, 10.191, 8.283], [7.641, 0.252, 4.068], [3.775, 7.462, 10.443], [9.926, 1.805, 3.131], [1.376, 3.503, 3.899], [4.012, 3.214, 2.679], [5.445, 8.455, 4.614], [5.998, 9.965, 10.063], [10.373, 10.221, 4.733], [8.539, 0.225, 0.829], [5.88, 4.569, 8.154], [8.327, 8.185, 4.552], [7.093, 6.85, 9.778], [0.888, 4.159, 6.908], [2.431, 8.77, 5.789], [8.868, 3.995, 8.961], [10.369, 9.039, 7.175], [0.168, 6.665, 4.938], [2.027, 2.388, 8.785], [9.536, 8.553, 9.783], [1.982, 0.988, 2.701], [9.855, 1.184, 8.445], [4.314, 0.607, 4.83], [3.793, 3.571, 6.195], [0.992, 0.374, 10.41], [9.118, 5.998, 1.206], [7.403, 9.098, 7.386], [6.356, 3.057, 4.771], [6.836, 1.853, 9.505], [3.527, 5.907, 4.024], [10.352, 9.02, 2.231], [9.117, 4.29, 4.86], [1.316, 8.01, 0.326], [6.367, 6.059, 5.884], [3.344, 10.448, 0.172], [6.636, 8.207, 1.645], [0.468, 5.693, 9.697], [2.223, 5.639, 1.136], [5.443, 4.874, 0.333], [0.094, 3.019, 0.535], [1.559, 1.394, 6.102], [4.783, 7.76, 7.771], [8.931, 6.252, 7.222], [3.169, 5.12, 9.298], [7.187, 2.887, 1.952], [5.35, 0.151, 2.156], [1.888, 7.275, 8.223], [7.317, 1.103, 6.799], [6.65, 5.588, 3.181], [4.306, 0.897, 8.09], [4.059, 2.325, 10.374]], "W": [[2.956, 0.927, 9.371], [2.014, 6.651, 9.956]], "Zn": [[5.802, 3.836, 2.963], [9.241, 0.031, 2.725], [6.847, 9.119, 3.438], [7.623, 5.405, 8.428], [6.16, 1.134, 5.155], [3.249, 8.732, 7.599], [0.498, 2.264, 7.497], [3.715, 9.298, 4.431], [0.146, 9.948, 8.935], [5.294, 6.521, 4.26], [3.912, 1.226, 2.916], [1.127, 10.143, 6.202], [6.099, 7.992, 6.439], [2.797, 6.803, 2.566], [9.932, 1.402, 10.519], [9.726, 4.539, 0.138], [8.243, 2.255, 8.208], [5.645, 3.316, 9.594], [10.266, 8.311, 4.036], [5.698, 4.223, 6.222], [6.3, 0.185, 8.291], [10.25, 5.045, 7.987], [3.158, 4.057, 4.336], [3.499, 1.614, 6.261], [0.388, 4.691, 5.006], [10.058, 7.604, 0.873], [0.815, 2.825, 2.206], [0.969, 7.5, 6.443], [2.692, 4.121, 7.707], [8.897, 7.974, 8.018], [0.857, 1.413, 4.304]]}}, "structure_relaxed_by_dft": {"cubic_cell_side_angstrom": 10.575, "positions_angstrom": {"In": [[6.592, 1.183, 0.869], [8.197, 2.74, 3.755], [5.052, 6.29, 9.162], [4.689, 9.014, 0.994], [7.647, 8.926, 10.464], [1.572, 9.879, 1.507], [7.009, 6.038, 1.215], [8.281, 6.13, 5.011], [8.581, 10.068, 5.912], [3.475, 4.034, 0.778]], "O": [[3.105, 8.659, 2.527], [2.166, 10.147, 8.236], [7.629, 0.295, 4.047], [3.762, 7.417, 10.412], [9.886, 1.812, 3.092], [1.38, 3.488, 3.855], [3.997, 3.197, 2.651], [5.428, 8.44, 4.604], [5.948, 9.926, 10.036], [10.342, 10.202, 4.724], [8.495, 0.218, 0.807], [5.84, 4.547, 8.12], [8.292, 8.181, 4.551], [7.075, 6.816, 9.729], [0.896, 4.145, 6.869], [2.41, 8.702, 5.755], [8.819, 3.969, 8.909], [10.33, 8.975, 7.127], [0.153, 6.619, 4.889], [2.003, 2.388, 8.771], [9.497, 8.506, 9.749], [1.97, 0.99, 2.677], [9.796, 1.145, 8.364], [4.265, 0.598, 4.814], [3.784, 3.558, 6.177], [0.991, 0.38, 10.351], [9.082, 5.958, 1.24], [7.387, 9.098, 7.393], [6.301, 3.04, 4.738], [6.818, 1.833, 9.463], [3.528, 5.864, 3.997], [10.312, 8.986, 2.226], [9.051, 4.235, 4.874], [1.305, 8.003, 0.311], [6.36, 6.044, 5.878], [3.316, 10.398, 0.202], [6.617, 8.165, 1.637], [0.43, 5.684, 9.646], [2.167, 5.602, 1.139], [5.413, 4.861, 0.353], [0.113, 3.007, 0.487], [1.552, 1.406, 6.08], [4.793, 7.742, 7.748], [8.9, 6.223, 7.159], [3.149, 5.073, 9.292], [7.154, 2.898, 1.929], [5.351, 0.123, 2.179], [1.911, 7.216, 8.176], [7.29, 1.12, 6.74], [6.663, 5.589, 3.196], [4.291, 0.892, 8.045], [4.068, 2.288, 10.344]], "W": [[2.95, 0.932, 9.351], [1.989, 6.616, 9.924]], "Zn": [[5.77, 3.858, 2.952], [9.209, 0.034, 2.694], [6.813, 9.119, 3.412], [7.587, 5.383, 8.349], [6.102, 1.114, 5.123], [3.25, 8.693, 7.562], [0.482, 2.267, 7.468], [3.686, 9.258, 4.407], [0.154, 9.882, 8.892], [5.273, 6.515, 4.255], [3.899, 1.221, 2.899], [1.148, 10.108, 6.206], [6.112, 7.977, 6.42], [2.72, 6.764, 2.581], [9.873, 1.396, 10.442], [9.672, 4.517, 0.137], [8.193, 2.253, 8.14], [5.64, 3.302, 9.561], [10.239, 8.295, 4.037], [5.682, 4.21, 6.187], [6.259, 0.188, 8.251], [10.208, 5.022, 7.942], [3.154, 4.013, 4.331], [3.485, 1.603, 6.263], [0.371, 4.643, 4.963], [10.008, 7.565, 0.885], [0.82, 2.805, 2.166], [0.967, 7.427, 6.415], [2.688, 4.098, 7.686], [8.866, 7.921, 7.991], [0.85, 1.413, 4.287]]}}, "run_times": ["melt and quench on the learned potential PET-MAD-S 1.6 (with VASP's single points, to correct its pressure), 6 runs (95 to 101 atoms): 2,100 to 5,025 s each on 16 vCPUs (AMD EPYC, Intel Xeon).", "r²SCAN+rVV10 relaxation in VASP, 6 runs (95 to 101 atoms): 984 to 8,119 s each on 16 vCPUs (AMD EPYC, Intel Xeon).", "r²SCAN response to a field in VASP, 4 runs (95 to 101 atoms): 1,965 to 4,082 s each on 16 vCPUs (AMD EPYC, Intel Xeon).", "r²SCAN+rVV10 force constants in VASP, 4 runs (95 to 101 atoms): 1,591 to 1,991 s each on 16 vCPUs (AMD EPYC, Intel Xeon).", "r²SCAN+rVV10 elastic constants in VASP, 6 runs (95 to 101 atoms): 2,311 to 6,035 s each on 16 vCPUs (AMD EPYC, Intel Xeon).", "HSE06 levels in VASP, 4 runs (95 to 101 atoms): 204 to 550 s each on 16 vCPUs (AMD EPYC, Intel Xeon).", "r²SCAN optical spectrum in VASP, 4 runs (95 to 101 atoms): 1,047 to 1,630 s each on 16 vCPUs (AMD EPYC, Intel Xeon)."]}